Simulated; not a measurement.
{"formula": "VP4", "space_group": "C2/c", "property": "relaxed structure and formation energy", "method": {"name": "r²SCAN", "program": "dft", "known_error": "On compounds other than oxides and halides in our tests, it missed measured formation enthalpies by 0.06 eV per atom and volumes by 1.6% on average. Its competing phases and elements may have used any of our builds. Put on one zero, their energies agreed within 0.13 meV per atom in nine of ten, but about one magnetic run in fifty ended in another state."}, "notes": ["A learned potential took the relaxation's first steps, and DFT finished it. No distortion of lower symmetry was looked for, except any that an order of spins or orbitals brings, so the crystal may be unstable against one.", "The hull is built from a list of measured and predicted phases of these elements, in the same method. Most of those were relaxed by a learned potential and then loosely by DFT, which in a few left the potential's cell as it was.", "In our tests the cohesive energies of 22 transition metals missed by 0.4 eV per atom on average, and a compound carries its elements' errors in proportion.", "A label such as P1 counts that element's sites, in the structure's order.", "The formation energy is relative to bcc V and black P (measured enthalpies usually start from red P or else from white P, which lies higher).", "Its gap is called direct or indirect in the zone of the magnetic cell, which is twice as large as the crystal's primitive cell and folds its bands.", "r²SCAN can choose the wrong magnetic order, or give one to a crystal that really has none."], "caution": "Some of these results are doubtful; see the notes after them.", "structure": {"cell": {"a": 5.308, "b": 11.088, "c": 6.072, "beta": 112.01}, "sites": [["V", "4e", 0, 0.0678, 0.25], ["P", "8f", 0.2227, 0.4112, 0.3228], ["P", "8f", 0.223, 0.2705, 0.8135]], "relaxed_in": "r²SCAN", "before_relaxation": {"source": "a measured one from the Crystallography Open Database", "space_group": "C2/c", "cell": {"a": 5.259, "b": 10.997, "c": 5.879, "beta": 110.87}, "sites": [["V", "4e", 0, 0.0627, 0.25], ["P", "8f", 0.2233, 0.4094, 0.322], ["P", "8f", 0.2243, 0.2766, 0.8114]]}}, "values": {"formation_energy_eV_per_atom": -0.446, "energy_above_hull_meV_per_atom": 0, "cohesive_energy_eV_per_atom": 4.09, "band_gap_eV": 0.29, "gap_is_direct": false, "least_direct_gap_eV": 0.54, "density_g_per_cm3": 3.51, "volume_Å3_per_atom": 16.56, "magnetic_order": "antiferromagnetic", "kind_of_order_is_decided_in_this_method": true, "net_moment_μB_per_formula_unit": 0.0, "dimensions_of_bonding": 3, "is_polar": false, "nearest_neighbours_Å": {"P–P": 2.19, "V–P": 2.42}, "neighbours": {"V": "6 P (2 at 2.42, 2 at 2.44 and 2 at 2.47 Å) [VP₆ octahedron, angles 85 to 95°]", "P1": "2 P at 2.19 and 2.24 Å and 2 V at 2.42 and 2.47 Å", "P2": "3 P (1 at 2.20, 1 at 2.22 and 1 at 2.24 Å) and 1 V at 2.44 Å"}, "shortest_distances_of_other_pairs_Å": {"V–V": 3.39}, "lowest_mixture_of_other_formulas": [{"formula": "VP2", "space_group": "C2/m", "share_of_atoms": 0.6, "formation_energy_eV_per_atom": -0.66, "structure_is_from": "the Materials Project"}, {"formula": "P", "space_group": "P2/c", "share_of_atoms": 0.4, "formation_energy_eV_per_atom": -0.02, "lies_below_the_elements_reference": true}], "energy_above_that_mixture_meV_per_atom": -43}, "measured": ["Measured at an unlisted temperature: a = 5.259 Å, b = 10.997 Å, c = 5.879 Å and β = 110.87° (Jeitschko et al., Journal of Solid State Chemistry 52, 320, 1984; COD 1536132). The relaxed volume is 4.3% larger. In the measured cell, the relaxed fractional coordinates put every atom within 0.07 Å of its measured place."], "notes_on_the_results": {"notes": ["Through its 6 P, V shares edges with 2 V.", "Another structure of this formula, in space group C2/c too but with its atoms arranged differently, lies 21 meV per atom above the crystal.", "The relaxed crystal is itself among the listed phases, one from the Materials Project, and the Materials Project or the COD lists a sample in its space group.", "Calculated moments can open a gap as narrow as this crystal's in one that is really a metal, as r²SCAN's do in TaSe₂, though a real gap may also be wider."]}, "run_times": {"relaxation_and_ground_state": ["The learned potential PET-OMat, first guess at the structure, which DFT may not use (10 atoms): 7 s on 4 vCPUs (Intel Xeon).", "r²SCAN single point, 4 runs (10 atoms): from 7 s (80 k-points, spin-polarised) to 95 s (600 k-points, spin-polarised) on 4 vCPUs (AMD EPYC), summing to 2.0 min.", "r²SCAN single point, 20 runs (spin-polarised): from 8 s (10 atoms, 336 k-points, light settings) to 16 s (20 atoms, 160 k-points, light settings) on 16 vCPUs (AMD EPYC), summing to 3.9 min.", "r²SCAN relaxation (10 atoms, 240 k-points, spin-polarised, 6 steps): 75 s on 4 vCPUs (AMD EPYC).", "r²SCAN relaxation, 3 runs (spin-polarised, 7 steps): from 16 s (20 atoms, 126 k-points) to 27 s (20 atoms, 140 k-points) on 16 vCPUs (AMD EPYC), summing to 64 s.", "r²SCAN single point (10 atoms, 48 k-points, spin-polarised): 8 s on 4 vCPUs (AMD EPYC).", "r²SCAN relaxation (10 atoms, 240 k-points, spin-polarised, 6 steps): 18 s on 16 vCPUs (AMD EPYC).", "r²SCAN single point with band energies, 3 runs (20 atoms, 120 k-points, spin-polarised): from 12 s (bands at 29 k-points) to 27 s (bands at 146 k-points) on 16 vCPUs (AMD EPYC), summing to 52 s.", "Together these used 1.9 vCPU-hours."]}}